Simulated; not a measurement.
{"formula": "K2Li2SiO4", "space_group": "P-1", "property": "relaxed structure and formation energy", "method": {"name": "r²SCAN", "program": "dft", "known_error": "On oxides and halides in our tests, it missed measured formation enthalpies by 0.07 eV per atom and volumes by 1% on average. Its competing phases and elements may have used any of our builds. Put on one zero, their energies agreed within 0.13 meV per atom in nine of ten, but about one magnetic run in fifty ended in another state."}, "notes": ["A learned potential took the relaxation's first steps, and DFT finished it. No distortion of lower symmetry was looked for, except any that an order of spins or orbitals brings, so the crystal may be unstable against one.", "The hull is built from a list of measured and predicted phases of these elements, in the same method. Most of those were relaxed by a learned potential and then loosely by DFT, which in a few left the potential's cell as it was.", "A label such as K1 counts that element's sites, in the structure's order.", "The formation energy is relative to bcc K, bcc Li, diamond Si and O₂ molecules.", "Our list of phases has no other structure of this formula, so none was compared.", "The gap in r²SCAN is typically 20 to 30% too narrow, by our tests."], "values": {"formation_energy_eV_per_atom": -2.417, "energy_above_hull_meV_per_atom": 0, "cohesive_energy_eV_per_atom": 4.74, "band_gap_eV": 4.92, "gap_is_direct": false, "least_direct_gap_eV": 5.04, "density_g_per_cm3": 2.59, "volume_Å3_per_atom": 13.11, "magnetic_order": "none", "dimensions_of_bonding": 3, "is_polar": false, "nearest_neighbours_Å": {"Si–O": 1.61, "Li–O": 1.85, "K–O": 2.63}, "neighbours": {"K1": "8 O at 2.70 to 3.24 Å, 3 Li (1 at 2.99, 1 at 3.05 and 1 at 3.12 Å) and 2 K at 3.20 and 3.24 Å [2 more O at 3.58 to 3.63 Å]", "K2": "7 O at 2.63 to 3.22 Å, 1 Si at 3.17 Å, 3 K (1 at 3.19, 1 at 3.20 and 1 at 3.24 Å) and 1 Li at 3.19 Å [1 more O at 3.40 Å]", "Li1 and Li2": "4 O at 1.85 to 2.09 Å [LiO₄, with angles of 81 to 125°]", "Si": "4 O at 1.61 to 1.67 Å [SiO₄ tetrahedron, angles 104 to 114°]", "O1": "1 Si at 1.66 Å, 3 Li (1 at 1.88, 1 at 1.99 and 1 at 2.09 Å) and 3 K (1 at 2.97, 1 at 3.01 and 1 at 3.18 Å)", "O2": "1 Si at 1.61 Å and 6 K (4 at 2.67 to 2.84 and 2 at 3.22 Å)", "O3": "1 Si at 1.67 Å, 3 Li (1 at 1.90, 1 at 1.95 and 1 at 1.96 Å) and 1 K at 2.79 Å", "O4": "1 Si at 1.64 Å, 2 Li at 1.85 and 1.96 Å and 4 K at 2.63 to 3.24 Å"}, "shortest_distances_of_other_pairs_Å": {"Li–Li": 2.38, "Li–Si": 2.48}, "lowest_mixture_of_other_formulas": [{"formula": "KLi3SiO4", "space_group": "P-1", "share_of_atoms": 0.5, "formation_energy_eV_per_atom": -2.503, "structure_is_from": "the Materials Project"}, {"formula": "K3LiSiO4", "space_group": "P2_1/c", "share_of_atoms": 0.5, "formation_energy_eV_per_atom": -2.328, "structure_is_from": "the Materials Project"}], "energy_above_that_mixture_meV_per_atom": -2}, "structure": {"cell": {"a": 5.371, "b": 5.559, "c": 8.338, "alpha": 83.03, "beta": 73.35, "gamma": 83.74}, "sites": [["K", "2i", 0.023, 0.1508, 0.2596], ["K", "2i", 0.2884, 0.7267, 0.0243], ["Li", "2i", 0.1962, 0.5955, 0.419], ["Li", "2i", 0.4254, 0.1873, 0.4378], ["Si", "2i", 0.351, 0.3104, 0.7312], ["O", "2i", 0.1337, 0.3587, 0.622], ["O", "2i", 0.2267, 0.1999, 0.9222], ["O", "2i", 0.4092, 0.8709, 0.3784], ["O", "2i", 0.4904, 0.5602, 0.729]], "relaxed_in": "r²SCAN", "before_relaxation": {"source": "a guess, made by putting other elements into another crystal's structure, and relaxing or resizing it with learned potentials", "space_group": "P-1", "cell": {"a": 5.366, "b": 5.541, "c": 8.348, "alpha": 83.38, "beta": 74.41, "gamma": 84.68}, "sites": [["K", "2i", 0.022, 0.1497, 0.2608], ["K", "2i", 0.2898, 0.7279, 0.0225], ["Li", "2i", 0.1973, 0.5948, 0.4184], ["Li", "2i", 0.4272, 0.1865, 0.4371], ["Si", "2i", 0.3507, 0.3102, 0.7308], ["O", "2i", 0.1357, 0.3556, 0.6188], ["O", "2i", 0.2253, 0.2009, 0.9202], ["O", "2i", 0.4123, 0.8709, 0.3754], ["O", "2i", 0.4918, 0.5616, 0.7292]]}}, "notes_on_the_results": {"notes": ["Through its 4 O, each Li shares edges with 2 Li and 1 Si, and corners with 3 Li (Li–O–Li 102 to 145°) and 2 Si. Through its 4 O, Si shares edges with 2 Li, and corners with 4 Li. That count leaves out K.", "The relaxed crystal is itself among the listed phases, one built by analogy with a form of Cs₂Li₂SiO₄.", "No moments survive from a start with parallel spins.", "The band gap is indirect, from the zone-boundary point k = (0, 0.5, 0) to Γ. The least direct gap lies at Γ. Here k is in the reciprocal axes of the conventional cell."]}, "run_times": {"relaxation_and_ground_state": ["The learned potential PET-MAD, first guess at the structure, which DFT may not use (18 atoms): 15 s on 4 vCPUs (AMD EPYC).", "r²SCAN single point, 2 runs (18 atoms): 9 s (40 k-points, spin-polarised) and 14 s (196 k-points) on 16 vCPUs (AMD EPYC).", "r²SCAN relaxation (18 atoms, 40 k-points, 6 steps): 8 s on 16 vCPUs (AMD EPYC).", "r²SCAN single point with band energies, 2 runs (18 atoms, 40 k-points): 4 s (bands at 29 k-points) and 9 s (bands at 155 k-points) on 16 vCPUs (AMD EPYC).", "Together these used 13 vCPU-minutes."]}}